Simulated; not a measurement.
{"formula": "K3Ir(CN)6", "space_group": "Pbcn", "property": "elastic stiffness", "method": {"name": "r²SCAN, from the stresses under small strains with the atoms relaxed, at 0 K", "program": "dft", "known_error": "In our tests of r²SCAN on semiconductors and insulators without moments, the bulk modulus was typically 6% from the measured one (167 crystals), and the shear modulus 4%, mostly too high (57)."}, "notes": ["The values leave out spin–orbit coupling.", "The remaining notes are on the crystal's structure and ground state.", "The gap in r²SCAN is typically 20 to 30% too narrow, by our tests.", "With spin–orbit coupling a gap in r²SCAN is usually too narrow, so it needn't be nearer the real one than the gap without."], "caution": "Some of these results are doubtful; see the notes after them.", "structure": {"cell": {"a": 10.546, "b": 8.427, "c": 13.593}, "sites": [["K", "4c", 0, 0.1281, 0.25], ["K", "8d", 0.2343, 0.1239, 0.5007], ["Ir", "4c", 0, 0.6241, 0.25], ["C", "8d", 0.0562, 0.2062, 0.8449], ["C", "8d", 0.0569, 0.4569, 0.3464], ["C", "8d", 0.172, 0.3757, 0.6867], ["N", "8d", 0.0883, 0.1055, 0.8978], ["N", "8d", 0.0901, 0.3601, 0.4017], ["N", "8d", 0.2297, 0.1252, 0.1477]], "relaxed_in": "r²SCAN", "starting_structure": "a measured one from the Crystallography Open Database"}, "values": {"bulk_modulus_GPa": null, "shear_modulus_GPa": null, "young_modulus_GPa": null, "poisson_ratio": null, "elastically_stable": null, "elastic_constants_GPa": null, "density_g_per_cm3": 2.56}, "ground_state": {"method": "r²SCAN", "program": "dft", "energy_above_hull_meV_per_atom": 0, "magnetic_order": "none"}, "notes_on_the_results": {"notes": ["A strain of about 1% moves atoms by up to 0.28 Å, too far for the stresses to be taken as linear in it, so there are no reliable elastic constants. The crystal is very soft along that motion, or unstable. Atoms of the site N2, counting that element's sites in the structure's order, move furthest, one of them roughly along a, under the strain ε₃ = +1%, ε₆ = −1.5% (x along a and y in the plane of a and b).", "A linear fit to the stresses all the same gives, in GPa, C₁₁ = 28.7, C₁₂ = 11.8, C₁₃ = 17.2, C₂₂ = 32.2, C₂₃ = 14.7, C₃₃ = 22.5, C₄₄ = 10.6, C₅₅ = −0.2, C₆₆ = 5.2 (atoms relaxed under strains of about 1%, x along a and y in the plane of a and b). By those the crystal would be mechanically unstable, but such a fit can't show that it is. These numbers may be far off, and don't count as results.", "The remaining notes are on the crystal's structure and ground state.", "The ground state's band edges weren't searched for again with spin–orbit coupling, so its gap with that may be too wide."]}, "run_times": {"this_property": ["r²SCAN relaxation in a fixed cell for the elastic constants, 6 runs (64 atoms, 24 k-points): from 77 s to 2.0 min (both of those: 5 steps) on 16 vCPUs (Intel Xeon), summing to 9.7 min."]}}